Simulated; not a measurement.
{"formula": "Nb4NiBi2", "space_group": "I4/mcm", "property": "relaxed structure and formation energy", "method": {"name": "r²SCAN", "program": "dft", "known_error": "On compounds other than oxides and halides in our tests, it missed measured formation enthalpies by 0.06 eV per atom and volumes by 1.6% on average. Its competing phases and elements may have used any of our builds. Put on one zero, their energies agreed within 0.13 meV per atom in nine of ten, but about one magnetic run in fifty ended in another state."}, "notes": ["A learned potential took the relaxation's first steps, and DFT finished it. No distortion of lower symmetry was looked for, except any that an order of spins or orbitals brings, so the crystal may be unstable against one.", "The values with spin–orbit coupling rest on a further run, with no atom moved. All the others leave it out. In our tests on four compounds of Pb, formation energies lay 0.12 eV per atom below measured enthalpies on average without the coupling, and 0.03 below with it.", "The hull is built from a list of measured and predicted phases of these elements, in the same method. Most of those were relaxed by a learned potential and then loosely by DFT, which in a few left the potential's cell as it was.", "In our tests the cohesive energies of 22 transition metals missed by 0.4 eV per atom on average, and a compound carries its elements' errors in proportion.", "Without spin–orbit coupling, which lowers free atoms of Tl, Pb, Bi and Po, the cohesive energy is too high.", "The states at the Fermi level are averaged over about 0.1 eV.", "The formation energy is relative to bcc Nb, ferromagnetic fcc Ni and rhombohedral Bi.", "Our list of phases has no other structure of this formula, so none was compared."], "values": {"formation_energy_eV_per_atom": -0.082, "energy_above_hull_meV_per_atom": 28, "cohesive_energy_eV_per_atom": 5.07, "band_gap_eV": 0.0, "states_at_fermi_level_per_eV_per_atom": 0.88, "unenhanced_sommerfeld_coefficient_mJ_per_K2_per_mol_of_atoms": 2.08, "density_g_per_cm3": 10.12, "volume_Å3_per_atom": 19.88, "magnetic_order": "none", "formation_energy_with_spin_orbit_eV_per_atom": -0.058, "band_gap_with_spin_orbit_eV": 0.0, "states_at_fermi_level_with_spin_orbit_per_eV_per_atom": 0.89, "dimensions_of_bonding": 3, "is_polar": false, "nearest_neighbours_Å": {"Ni–Ni": 2.41, "Nb–Ni": 2.61, "Nb–Bi": 2.96}, "neighbours": {"Nb": "2 Ni at 2.61 Å (55° apart), 4 Bi (1 at 2.96, 2 at 3.03 and 1 at 3.04 Å) and 7 Nb at 2.98 to 3.32 Å", "Ni": "2 Ni at 2.41 Å and 8 Nb at 2.61 Å", "Bi": "8 Nb (2 at 2.96, 4 at 3.03 and 2 at 3.04 Å)"}, "shortest_distances_of_other_pairs_Å": {"Bi–Bi": 3.86}, "lowest_mixture_of_other_formulas": [{"formula": "Nb3Bi2", "space_group": "I4/mmm", "share_of_atoms": 0.714, "formation_energy_eV_per_atom": -0.067, "structure_is_from": "our own calculations"}, {"formula": "Nb7Ni6", "space_group": "R-3m", "share_of_atoms": 0.248, "formation_energy_eV_per_atom": -0.21, "structure_is_from": "the Materials Project"}, {"formula": "NbNi3", "space_group": "Pmmn", "share_of_atoms": 0.038, "formation_energy_eV_per_atom": -0.281, "structure_is_from": "the Materials Project"}], "energy_above_that_mixture_meV_per_atom": 28}, "structure": {"cell": {"a": 10.749, "c": 4.817}, "sites": [["Nb", "16k", 0.0828, 0.1987, 0], ["Ni", "4a", 0, 0, 0.25], ["Bi", "8h", 0.1403, 0.6403, 0]], "relaxed_in": "r²SCAN", "before_relaxation": {"source": "a calculated one, made by putting other elements into a structure from the Materials Project or the Crystallography Open Database and relaxing it with the learned potential PET-OMat", "space_group": "I4/mcm", "cell": {"a": 10.737, "c": 4.911}, "sites": [["Nb", "16k", 0.0826, 0.1978, 0], ["Ni", "4a", 0, 0, 0.25], ["Bi", "8h", 0.1357, 0.6357, 0]]}}, "notes_on_the_results": {"notes": ["No lower state came from starting with parallel or opposed spins."]}, "run_times": {"relaxation_and_ground_state": ["The learned potential PET-OMat, first guess at the structure, which DFT may not use (14 atoms): 9 s on 4 vCPUs (AMD EPYC).", "r²SCAN single point, 12 runs: from 12 s (14 atoms, 160 k-points, spin-polarised, light settings) to 2.1 min (14 atoms, 45 k-points, spin-polarised) on 4 vCPUs, summing to 7.8 min.", "r²SCAN single point, 4 runs (spin-polarised, light settings): from 17 s to 73 s (both of those: 28 atoms, 80 k-points) on 16 vCPUs, summing to 2.3 min.", "r²SCAN single point (28 atoms, 96 k-points, spin-polarised, light settings): 5 s on one H100 GPU.", "r²SCAN relaxation (14 atoms, 160 k-points, 6 steps): 15 s on 16 vCPUs (AMD EPYC).", "r²SCAN single point with band energies (14 atoms, 160 k-points, bands at 129 k-points): 18 s on 16 vCPUs (Intel Xeon).", "r²SCAN single point with density of states (14 atoms, 81 k-points, 648-point k-mesh for the density of states): 6 s on 16 vCPUs (AMD EPYC).", "r²SCAN+SOC single point with density of states (14 atoms, 81 k-points, 648-point k-mesh for the density of states): 22 s on 16 vCPUs (AMD EPYC).", "Together these used 85 vCPU-minutes and 5 s of an H100."]}}